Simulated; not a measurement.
{"formula": "Mg3Rh3Ga2", "space_group": "Immm", "property": "electric field gradients and quadrupole couplings", "method": {"name": "r²SCAN", "program": "dft", "known_error": "In our tests on 74 crystals, 83 quadrupole couplings of various elements lay typically 10% from the measured ones, and within 25% four times in five, though small ones can be far off."}, "notes": ["The gradients are for atoms at rest. Vzz is the tensor's principal value of largest size. A coupling is the size of eQVzz/h, for the isotope's tabulated quadrupole moment Q (Stone, IAEA, INDC(NDS)-0833, 2021). A site's number counts its element's sites in the structure's order."], "structure": {"cell": {"a": 3.363, "b": 4.171, "c": 17.114}, "sites": [["Mg", "2a", 0, 0, 0], ["Mg", "4j", 0.5, 0, 0.3818], ["Rh", "2c", 0.5, 0.5, 0], ["Rh", "4j", 0.5, 0, 0.1417], ["Ga", "4i", 0, 0, 0.2509]], "relaxed_in": "r²SCAN", "starting_structure": "a calculated one from the Alexandria database"}, "values": {"sites": {"Mg1": {"Vzz_1e21_V_per_m2": -0.55, "asymmetry": 0.58, "isotope": "25Mg", "quadrupole_coupling_size_MHz": 2.66, "highest_NQR_line_MHz": 0.753}, "Mg2": {"Vzz_1e21_V_per_m2": 0.96, "asymmetry": 0.13, "isotope": "25Mg", "quadrupole_coupling_size_MHz": 4.64, "highest_NQR_line_MHz": 1.39}, "Rh1": {"Vzz_1e21_V_per_m2": 4.68, "asymmetry": 0.64}, "Rh2": {"Vzz_1e21_V_per_m2": -3.43, "asymmetry": 0.41}, "Ga": {"Vzz_1e21_V_per_m2": -6.62, "asymmetry": 0.23, "Vzz_axis": "along c", "isotope": "69Ga", "quadrupole_coupling_size_MHz": 27.4, "highest_NQR_line_MHz": 13.8}}}, "ground_state": {"method": "r²SCAN", "program": "dft", "energy_above_hull_meV_per_atom": 90, "magnetic_order": "none"}, "notes_on_the_results": {"notes": ["By Löwdin's projections, Ga's p orbital along the axis of Vzz holds 1.01 electrons, and the two across it 0.72 each on average. These counts move charge from anions to cations, so they compare only between sites with like neighbours, and to about 0.03 electron. In our tests such counts followed large changes of a gradient, but not always those of about 10%.", "At Mg1, Mg2, Rh1 and Rh2, a coarser mesh of k-points may change the gradient by up to a quarter, or by 0.04 × 10²¹ V/m² where it is small."]}, "run_times": {"this_property": ["r²SCAN single point with electric field gradients, 2 runs (8 atoms): 11 s (1,620 k-points) and 24 s (3,456 k-points) on 16 vCPUs (AMD EPYC).", "r²SCAN single point (8 atoms, 972 k-points): 30 s on 4 vCPUs (AMD EPYC).", "Together these used 11 vCPU-minutes."]}}